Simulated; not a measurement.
{"formula": "Bi3In5S12", "space_group": "C2/m", "property": "phonon spectrum", "method": {"name": "harmonic phonons by finite displacements in r²SCAN", "program": "The DFT code for the forces and phonopy 4.13 for the interpolation, with our own scripts for the force constants and sums", "known_error": "In our tests of r²SCAN on insulators without moments, the highest optical frequency at Γ, without any longitudinal shift, was typically 1.3% from the measured one (91 crystals) and the entropy at 298 K 1.2% (62), with nine in ten within about 6 and 4%, but one soft polar mode was 30% too low."}, "notes": ["The force constants are from frozen waves at 6 distinct wavevectors, on a superlattice that is at least 7 Å across.", "The LO–TO splitting is from Born charges and ε∞ found by perturbation theory with r²SCAN.", "The optical frequencies at Γ are without the shift of the longitudinal modes.", "The sums over the modes are given whether or not the crystal survives to each temperature, and leave out anharmonicity and thermal expansion.", "An instability between the calculated wavevectors could be missed, as could a weak one to a uniform strain.", "The Debye temperature is that of a Debye spectrum with the same mean frequency, and can lie far from the usual one, which rests on the sound waves.", "Wavevectors q are in the reciprocal axes of the conventional cell.", "The vibrations are calculated without spin–orbit coupling, which can shift them with such heavy atoms.", "The remaining notes are on the crystal's structure and ground state.", "With spin–orbit coupling a gap in r²SCAN is usually too narrow, so it needn't be nearer the real one than the gap without."], "caution": "Some of these results are doubtful; see the notes after them.", "values": {"has_imaginary_modes": false, "highest_frequency_cm-1": 339, "optical_frequencies_at_gamma_cm-1": [25, 27, 27, 30, 31, 35, 36, 36, 38, 41, 42, 42, 44, 51, 51, 51, 52, 53, 56, 58, 62, 62, 64, 64, 64, 67, 69, 73, 73, 77, 79, 83, 85, 89, 94, 97, 100, 107, 111, 113, 120, 121, 121, 130, 143, 145, 145, 151, 156, 156, 162, 165, 168, 169, 173, 176, 177, 177, 180, 183, 185, 186, 195, 198, 201, 204, 204, 206, 207, 207, 212, 212, 214, 215, 216, 221, 226, 229, 233, 234, 234, 235, 237, 240, 243, 248, 248, 249, 250, 251, 252, 253, 260, 264, 268, 269, 272, 272, 273, 275, 279, 285, 289, 290, 293, 294, 301, 301, 304, 307, 307, 309, 314, 316, 318, 335, 338], "highest_longitudinal_frequency_at_gamma_cm-1": 339, "frequencies_at_zone_boundary_cm-1": {"q = (1, 0, 0)": [16, 17, 17, 21, 22, 24, 30, 31, 34, 36, 37, 39, 42, 42, 42, 45, 50, 51, 52, 53, 54, 54, 54, 63, 64, 64, 66, 67, 68, 73, 74, 74, 77, 77, 80, 84, 91, 94, 97, 100, 108, 112, 112, 120, 120, 121, 140, 141, 143, 145, 148, 156, 156, 167, 167, 167, 171, 173, 177, 178, 180, 182, 183, 188, 192, 195, 200, 204, 204, 205, 207, 207, 208, 213, 214, 215, 216, 223, 225, 228, 230, 232, 234, 235, 238, 238, 241, 248, 248, 249, 250, 250, 250, 252, 255, 265, 265, 269, 272, 272, 272, 274, 278, 280, 287, 289, 290, 294, 294, 301, 301, 306, 307, 307, 309, 314, 316, 325, 336, 338], "q = (0, 0, 1/2)": [19, 20, 24, 24, 26, 26, 27, 32, 34, 35, 38, 39, 39, 41, 42, 43, 49, 51, 51, 51, 55, 56, 56, 62, 64, 65, 66, 66, 67, 69, 73, 74, 77, 79, 81, 83, 91, 95, 96, 104, 109, 109, 116, 118, 119, 121, 131, 142, 144, 146, 155, 156, 159, 163, 168, 169, 169, 173, 176, 177, 180, 183, 183, 185, 188, 197, 199, 202, 202, 204, 206, 207, 208, 214, 214, 215, 218, 218, 223, 229, 231, 232, 234, 234, 236, 238, 243, 245, 248, 248, 250, 250, 251, 251, 255, 264, 265, 272, 272, 272, 275, 277, 278, 285, 287, 288, 291, 292, 297, 302, 302, 304, 304, 308, 311, 315, 318, 322, 335, 338], "q = (1, 0, 1/2)": [19, 21, 22, 23, 23, 26, 30, 31, 35, 35, 35, 41, 42, 42, 44, 46, 49, 51, 51, 52, 53, 54, 62, 62, 63, 64, 66, 68, 70, 70, 70, 73, 75, 77, 79, 81, 93, 94, 99, 103, 106, 108, 113, 119, 119, 121, 140, 142, 145, 146, 146, 157, 159, 161, 167, 171, 173, 173, 176, 177, 182, 183, 183, 183, 191, 194, 199, 202, 203, 203, 206, 207, 208, 214, 215, 215, 220, 222, 226, 227, 229, 230, 234, 235, 237, 239, 239, 246, 247, 248, 248, 250, 250, 250, 256, 265, 266, 268, 272, 272, 276, 276, 279, 285, 287, 289, 291, 294, 296, 302, 303, 303, 305, 307, 309, 315, 316, 319, 336, 339], "q = (1/2, 1/2, 0)": [38, 38, 39, 40, 45, 45, 52, 53, 53, 58, 60, 61, 62, 62, 65, 65, 65, 68, 68, 72, 74, 75, 76, 78, 78, 79, 85, 86, 86, 89, 91, 92, 92, 97, 98, 102, 103, 108, 115, 116, 121, 124, 129, 132, 135, 142, 145, 147, 154, 160, 162, 166, 169, 174, 176, 178, 183, 184, 188, 192, 193, 195, 196, 197, 201, 202, 204, 207, 207, 209, 214, 217, 218, 219, 222, 225, 227, 233, 236, 237, 238, 242, 243, 244, 246, 247, 247, 253, 255, 255, 255, 258, 260, 262, 263, 263, 268, 269, 271, 272, 274, 277, 277, 278, 283, 284, 284, 288, 289, 291, 294, 296, 296, 297, 302, 302, 304, 305, 330, 330], "q = (1/2, 1/2, 1/2)": [38, 38, 39, 40, 45, 45, 52, 53, 54, 58, 60, 61, 61, 63, 64, 64, 67, 68, 68, 71, 74, 74, 77, 77, 79, 81, 85, 86, 86, 89, 90, 92, 92, 95, 97, 102, 105, 107, 111, 118, 122, 124, 130, 133, 135, 141, 145, 147, 153, 159, 165, 165, 170, 173, 178, 179, 181, 186, 188, 188, 193, 194, 195, 199, 199, 201, 204, 207, 208, 212, 214, 218, 219, 221, 222, 224, 225, 234, 235, 236, 239, 241, 244, 245, 246, 246, 248, 252, 254, 254, 257, 258, 262, 263, 265, 265, 267, 270, 272, 273, 273, 274, 276, 277, 279, 280, 283, 290, 292, 292, 294, 296, 296, 298, 301, 302, 304, 305, 330, 330]}, "dispersion_cm-1": {"(ζ, 0, 0)": {"ζ = 0": [0, 0, 0, 25, 27, 27, 29, 31, 35, 36, 37, 37, 41, 42, 43, 44, 51, "…", 314, 317, 326, 335, 338], "ζ = 1/2*": [8, 10, 15, 23, 25, 25, 30, 31, 33, 36, 37, 38, 42, 42, 42, "…", 314, 316, 325, 336, 338], "ζ = 1": [16, 17, 17, 21, 22, 24, 30, 31, 34, 36, 37, 39, 42, 42, 42, 45, "…", 314, 316, 325, 336, 338]}, "(0, ζ, 0)": {"ζ = 0": [0, 0, 0, 26, 27, 27, 29, 31, 35, 36, 36, 41, 41, 42, 44, 45, 51, "…", 314, 317, 318, 335, 338], "ζ = 1/2*": [38, 38, 39, 40, 45, 45, 52, 53, 53, 58, 60, 61, 61, 62, 65, 65, "…", 302, 302, 304, 305, 330, 330], "ζ = 1": [16, 17, 17, 21, 22, 24, 30, 31, 34, 36, 37, 39, 42, 42, 42, 45, "…", 314, 316, 325, 336, 338]}, "(0, 0, ζ)": {"ζ = 0": [0, 0, 0, 25, 27, 27, 29, 33, 35, 36, 37, 38, 41, 42, 42, 44, 51, 51, "…", 314, 317, 324, 335, 338], "ζ = 1/4*": [12, 12, 21, 25, 26, 26, 28, 30, 35, 35, 38, 38, 40, 41, 42, "…", 314, 317, 323, 335, 338], "ζ = 1/2": [19, 20, 24, 24, 26, 26, 27, 32, 35, 35, 38, 39, 39, 41, 42, 43, "…", 315, 318, 322, 335, 338]}}, "density_of_states": {"bin_width_cm-1": 20, "percent_of_modes": [1, 4, 8, 10, 7, 4, 3, 3, 6, 8, 8, 7, 9, 8, 7, 4, 2]}, "mean_frequency_cm-1": 174, "mean_frequency_by_element_cm-1": {"Bi": 71, "In": 113, "S": 225}, "debye_temperature_of_the_mean_frequency_K": 334, "widest_gap_cm-1": 0, "zero_point_energy_meV_per_atom": 32.3, "vibrational_free_energy_meV_per_atom": {"50 K": 31, "100 K": 26, "200 K": 6, "298 K": -26, "600 K": -164, "1000 K": -408}, "vibrational_entropy_J_per_K_mol_atoms": {"50 K": 5.4, "100 K": 13.2, "200 K": 26.1, "298 K": 35.1, "600 K": 51.8, "1000 K": 64.4}, "isochoric_heat_capacity_J_per_K_mol_atoms": {"50 K": 7.8, "100 K": 15.2, "200 K": 21.4, "298 K": 23.2, "600 K": 24.5, "1000 K": 24.8}, "isochoric_specific_heat_at_298_K_J_per_g_K": 0.293, "mean_on_site_force_constant_N_per_m": {"Bi": 99, "In": 116, "S": 103}, "rms_displacement_along_one_axis_at_298_K_Å": null, "rms_displacement_along_one_axis_at_0_K_Å": null, "rms_displacement_by_axis_at_298_K_Å": null}, "structure": {"cell": {"a": 33.423, "b": 3.892, "c": 14.464, "beta": 90.36}, "sites": [["Bi", "4i", 0.1344, 0, 0.4855], ["Bi", "4i", 0.3228, 0, 0.7699], ["Bi", "4i", 0.447, 0, 0.2902], ["In", "2a", 0, 0, 0], ["In", "2c", 0, 0, 0.5], ["In", "4i", 0.0698, 0, 0.22], ["In", "4i", 0.2179, 0, 0.9161], ["In", "4i", 0.3264, 0, 0.2799], ["In", "4i", 0.4022, 0, 0.0059], ["S", "4i", 0.0057, 0, 0.3187], ["S", "4i", 0.0621, 0, 0.9013], ["S", "4i", 0.1144, 0, 0.6816], ["S", "4i", 0.1251, 0, 0.1028], ["S", "4i", 0.193, 0, 0.3482], ["S", "4i", 0.2217, 0, 0.7372], ["S", "4i", 0.2277, 0, 0.0902], ["S", "4i", 0.3185, 0, 0.4591], ["S", "4i", 0.3376, 0, 0.1016], ["S", "4i", 0.397, 0, 0.6897], ["S", "4i", 0.4472, 0, 0.4729], ["S", "4i", 0.4661, 0, 0.8947]], "relaxed_in": "r²SCAN", "starting_structure": "a calculated one from the Materials Project"}, "ground_state": {"method": "r²SCAN", "program": "dft", "energy_above_hull_meV_per_atom": 10, "magnetic_order": "none"}, "notes_on_the_results": {"notes": ["No mode is imaginary at the wavevectors that were calculated. Between them the interpolation dips to 17i cm⁻¹ in a few modes, which is probably its own error. Calculated directly at q = (7/8, 1/8, 0), where it gave 17i, the lowest mode is 23 cm⁻¹.", "The zone's boundary is listed only where a wave doubles the cell. The softest mode there has 47% of its kinetic energy on Bi, 30% on In and 23% on S, and moves the atoms mostly along b.", "The spectrum has no gap wider than 6 cm⁻¹.", "The displacements are unsettled and may be far off, and the sums at 50 to 200 K are less sure than the rest, since they rest on the longest waves, which the interpolation makes too soft.", "The dispersion's lines are in the reciprocal axes of the conventional cell, and run from Γ up to the wave that doubles the primitive cell. A point with * is interpolated, which is least sure for the lowest branches, and can make a real mode imaginary. At ζ = 0 the longitudinal modes have their shift for that direction. On a superlattice under 10 Å across, a low mode with * can be off by half or more, as one was in our test of HfVGe. Here the interpolation may well make the lowest modes too soft. Only the lowest and the highest modes are listed, and … stands for the rest.", "The remaining notes are on the crystal's structure and ground state.", "The ground state's band edges weren't searched for again with spin–orbit coupling, so its gap with that may be too wide.", "Spin–orbit coupling narrows the gap in r²SCAN little, if at all. In our tests on such compounds of Pb, Bi or Po, that gap was typically 20 to 30% narrower than HSE06's, which may itself be too wide."]}, "run_times": {"this_property": ["r²SCAN single point, 385 runs: from 70 s (40 atoms, 32 k-points) to 24 min (320 atoms, 4 k-points) on 16 vCPUs (AMD EPYC), summing to 32 h.", "r²SCAN single point, 8 runs (320 atoms, 4 k-points): 5.9 to 7.8 min each on 32 vCPUs (AMD EPYC), summing to 52 min.", "r²SCAN DFPT permittivity and Born charges with their ground state (40 atoms, 40 k-points, further k-points of its own for the field's response): 3.8 min on 16 vCPUs (AMD EPYC).", "phonopy, phonon spectrum and thermal properties from given force constants (40 atoms): 18 s on 4 vCPUs (AMD EPYC).", "phonopy, phonon density of states from given force constants (40 atoms): 6 s on 4 vCPUs (AMD EPYC).", "phonopy, phonon dispersion from given force constants (40 atoms): 2 s on 4 vCPUs (AMD EPYC).", "Together these used 533 vCPU-hours."]}}